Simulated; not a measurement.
{"formula": "Pa4NpO10", "space_group": "R-3m", "property": "magnetic ground state among collinear orders", "method": {"name": "r²SCAN", "program": "dft", "known_error": "On compounds of Ce, Yb and the actinides in our tests, it told rightly whether a magnet has a net moment or is an antiferromagnet in 29 of 41, and gave moments to 30 of 43 that have no magnetic order. Its competing phases and elements may have used any of our builds. Put on one zero, their energies agreed within 0.13 meV per atom in nine of ten, but about one magnetic run in fifty ended in another state."}, "notes": ["The moments are spins alone, and a site's is that within a sphere whose radius is about 0.4 of its atom's shortest bond.", "A label such as Pa1 counts that element's sites, in the structure's order.", "The polarisation is averaged over about 0.1 eV.", "Few compounds of Pa have been made, so a missing competing phase is likelier than usual.", "A partly filled 5f shell has several states in r²SCAN, and a calculation can end in one that is up to 0.1 eV per atom above the lowest, with another gap and another ranking of the magnetic orders.", "The moments on protactinium and neptunium are the spins alone, without the orbital moment, which opposes the spin and is usually as large or larger. The real moments on protactinium and neptunium, and their order, may be quite different, or they may vanish.", "r²SCAN can give a metal moments that are too large, or that the real one lacks, and can choose the wrong order."], "caution": "Some of these results are doubtful; see the notes after them.", "structure": {"cell": {"a": 3.881, "c": 47.195}, "sites": [["Pa", "6c", 0, 0, 0.2001], ["Pa", "6c", 0, 0, 0.3996], ["Np", "3a", 0, 0, 0], ["O", "6c", 0, 0, 0.0529], ["O", "6c", 0, 0, 0.1501], ["O", "6c", 0, 0, 0.2491], ["O", "6c", 0, 0, 0.353], ["O", "6c", 0, 0, 0.4505]], "relaxed_in": "r²SCAN", "starting_structure": "a calculated one from the Alexandria database"}, "values": {"magnetic_order": "ferromagnetic", "kind_of_order_is_decided_in_this_method": false, "net_moment_μB_per_formula_unit": 7.0, "magnetisation_T": 0.4, "site_moments_μB": {"Pa1": 0.67, "Pa2": 0.5, "Np": 3.34}, "spin_polarisation_at_fermi_level_percent": 92, "whole_band_gap_of_the_insulating_spin_eV": 4.26, "list_of_orders_from_another_structure_or_filling": [{"order": "spins opposed in half of the Np–Pa2 pairs at 3.84 Å, 2/3 of the Np–Np pairs at 3.85 Å and none of the Pa2–Pa2 pairs at 9.47 Å (0.2 to 0.5 μB on Pa)", "energy_meV_per_magnetic_atom": -11.4}, {"order": "spins opposed in 2/3 of the Np–Np pairs at 3.85 Å (0.1 μB on Pa)", "energy_meV_per_magnetic_atom": -7.6}, {"order": "spins opposed in none of the Np–Pa2 pairs at 3.84 Å, none of the Np–Np pairs at 3.85 Å and all of the Pa2–Pa2 pairs at 9.47 Å", "energy_meV_per_magnetic_atom": -1.5}, {"order": "parallel spins (0.4 μB on Pa)", "energy_meV_per_magnetic_atom": 0}]}, "ground_state": {"method": "r²SCAN", "program": "dft", "energy_above_hull_meV_per_atom": 7}, "notes_on_the_results": {"notes": ["Opposed spins lay about as low or lower in the rougher runs, and that order may not have been relaxed in the structure by which parallel spins then gained, so the kind of order isn't decided.", "By their coarse meshes of k-points, the list's energies can be several meV off.", "The runs in the list of orders had another structure, spin state or filling of the orbitals than the ground state, so their energies don't measure the coupling of its spins.", "One structure of this formula that might lie lower, Pa₄NpO₁₀ (structure by analogy, space group C2/m, with 30 atoms in its primitive cell), went uncalculated, so the energy above the hull may be too low.", "This is the lowest state found from 14 collinear starts. The list's distances and energies, per Pa or Np atom, are from rougher runs with fewer k-points, on the structure to which parallel spins first relaxed. With the two compared states relaxed and with the full k-points, the best other state lies 4.0 meV per Pa or Np atom higher. The list leaves out further states, from +7.3 up.", "Parallel spins gain 32 meV per Pa or Np atom on leaving the crystal's symmetry, under which the electrons share a degenerate level's orbitals equally. That comes from filling some of those orbitals rather than others, together with the distortion, and mostly from the filling if the atoms hardly move.", "Spin–orbit coupling, which the search of orders leaves out, splits an f shell's levels by itself, so the real crystal may gain nothing by distorting.", "A distortion to a lower symmetry strains the crystal by up to 0.2%, which is averaged out in the structure that is given.", "It is a half-metal, with its gap in the minority spin. The polarisation's average reaches an edge of that gap, so the polarisation isn't a half-metal's 100% in the other spin, and the crystal may only be near one. r²SCAN puts the filled 5f levels of protactinium and neptunium too high and the empty ones too low, which can close a gap, and then makes its magnetic order and spin polarisation unreliable. Such salts are usually insulators, so the real crystal may well have a gap.", "A further run with spin–orbit coupling didn't finish."]}}